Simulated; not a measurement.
{"formula": "LaCu3", "space_group": "R-3m", "property": "relaxed structure and formation energy", "method": {"name": "r²SCAN", "program": "dft", "known_error": "On alloys and other crystals with few anions or none in our tests, it missed measured formation enthalpies by 0.05 eV per atom and volumes by 1.5% on average. Its competing phases and elements may have used any of our builds. Put on one zero, their energies agreed within 0.13 meV per atom in nine of ten, but about one magnetic run in fifty ended in another state."}, "notes": ["A learned potential took the relaxation's first steps, and DFT finished it. No distortion of lower symmetry was looked for, except any that an order of spins or orbitals brings, so the crystal may be unstable against one.", "The hull is built from a list of measured and predicted phases of these elements, in the same method. Most of those were relaxed by a learned potential and then loosely by DFT, which in a few left the potential's cell as it was.", "In our tests the cohesive energies of 22 transition metals missed by 0.4 eV per atom on average, and a compound carries its elements' errors in proportion.", "The states at the Fermi level are averaged over about 0.1 eV.", "A label such as Cu1 counts that element's sites, in the structure's order.", "The formation energy is relative to double hcp La and fcc Cu."], "structure": {"cell": {"a": 4.2, "c": 14.632}, "sites": [["La", "3a", 0, 0, 0], ["Cu", "3b", 0, 0, 0.5], ["Cu", "6c", 0, 0, 0.1983]], "relaxed_in": "r²SCAN", "before_relaxation": {"source": "a calculated one from the Alexandria database", "space_group": "R-3m", "cell": {"a": 4.255, "c": 14.523}, "sites": [["La", "3a", 0, 0, 0], ["Cu", "3b", 0, 0, 0.5], ["Cu", "6c", 0, 0, 0.2005]]}}, "values": {"formation_energy_eV_per_atom": -0.142, "energy_above_hull_meV_per_atom": 25, "cohesive_energy_eV_per_atom": 4.05, "band_gap_eV": 0.0, "states_at_fermi_level_per_eV_per_atom": 0.65, "unenhanced_sommerfeld_coefficient_mJ_per_K2_per_mol_of_atoms": 1.53, "density_g_per_cm3": 7.34, "volume_Å3_per_atom": 18.63, "magnetic_order": "none", "dimensions_of_bonding": 3, "is_polar": false, "nearest_neighbours_Å": {"Cu–Cu": 2.47, "La–Cu": 2.9}, "neighbours": {"La": "14 Cu (2 at 2.90, 6 at 3.13 and 6 at 3.44 Å)", "Cu1": "6 Cu at 2.47 Å and 6 La at 3.44 Å [distorted icosahedron]", "Cu2": "6 Cu (3 at 2.47 and 3 at 2.60 Å) and 4 La (1 at 2.90 and 3 at 3.13 Å)"}, "lowest_mixture_of_other_formulas": [{"formula": "LaCu2", "space_group": "P6/mmm", "share_of_atoms": 0.5, "formation_energy_eV_per_atom": -0.195, "structure_is_from": "the Materials Project"}, {"formula": "LaCu5", "space_group": "P6/mmm", "share_of_atoms": 0.5, "formation_energy_eV_per_atom": -0.137, "structure_is_from": "the Materials Project"}], "energy_above_that_mixture_meV_per_atom": 25}, "notes_on_the_results": {"notes": ["Another structure of this formula, one from Alexandria in space group Pnma, lies 1 meV per atom below the crystal, which counts as a tie, and its volume is about 6% smaller.", "No lower state came from starting with parallel or opposed spins."]}, "run_times": {"relaxation_and_ground_state": ["The learned potential PET-MAD, first guess at the structure, which DFT may not use (4 atoms): 7 s on 4 vCPUs (AMD EPYC).", "r²SCAN single point, 7 runs: from 6 s (4 atoms, 500 k-points, light settings) to 23 s (8 atoms, 392 k-points, spin-polarised, light settings) on 4 vCPUs (Intel Xeon), summing to 83 s.", "r²SCAN single point, 2 runs (8 atoms, spin-polarised, light settings): 13 s (250 k-points) and 19 s (392 k-points) on 16 vCPUs (Intel Xeon).", "r²SCAN relaxation (4 atoms, 675 k-points, 6 steps): 18 s on 4 vCPUs (Intel Xeon).", "r²SCAN relaxation (4 atoms, 3,125 k-points, 5 steps): 21 s on 16 vCPUs (Intel Xeon).", "r²SCAN single point with band energies (4 atoms, 675 k-points, bands at 317 k-points): 17 s on 4 vCPUs (Intel Xeon).", "Together these used 22 vCPU-minutes."]}}